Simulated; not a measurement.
{"formula": "Pb4SnTeS4", "space_group": "R3m", "property": "band gap", "method": {"name": "HSE06, without phonons or spin–orbit coupling, but for the values that name the coupling", "program": "dft", "known_error": "In our tests on 56 compounds of Tl, Pb or Bi, HSE06 without spin–orbit coupling missed the measured gap by 0.5 eV on average, and was usually too wide."}, "notes": ["The change that spin–orbit coupling makes to the gap is from HSE06 made self-consistent with it.", "The gap with the coupling is the one to compare with measurement.", "In our tests on 16 gaps under 4 eV, HSE06 with the coupling was 0.2 eV narrower than measured on average, and it can be 1 eV narrower in an ionic crystal.", "Coordinates of k are in the reciprocal axes of the conventional cell."], "caution": "Some of these results are doubtful; see the notes after them.", "structure": {"cell": {"a": 4.259, "c": 52.004}, "sites": [["Pb", "3a", 0, 0, 0], ["Pb", "3a", 0, 0, 0.1942], ["Pb", "3a", 0, 0, 0.398], ["Pb", "3a", 0, 0, 0.7962], ["Sn", "3a", 0, 0, 0.5901], ["Te", "3a", 0, 0, 0.2938], ["S", "3a", 0, 0, 0.097], ["S", "3a", 0, 0, 0.4953], ["S", "3a", 0, 0, 0.6988], ["S", "3a", 0, 0, 0.8936]], "relaxed_in": "r²SCAN+rVV10", "starting_structure": "a calculated one from the Materials Project"}, "values": {"band_gap_eV": 0.63, "gap_type": "indirect, but nearly direct", "valence_top_at": "zone-boundary point k = (0, 0, 1.5)", "conduction_bottom_at": "zone-boundary point k = (0.5, 0, 0.5)", "least_direct_gap_eV": 0.65, "least_direct_gap_at": "zone-boundary point k = (0.5, 0, 0.5)", "band_gap_with_spin_orbit_eV": 0.2, "least_direct_gap_with_spin_orbit_eV": 0.22}, "ground_state": {"method": "r²SCAN+rVV10", "program": "dft", "energy_above_hull_meV_per_atom": 28, "band_gap_eV": 0.45, "band_gap_with_spin_orbit_eV": 0.0, "magnetic_order": "none"}, "notes_on_the_results": {"notes": ["In so narrow a gap the coupling may have inverted the bands, which this calculation doesn't check."]}, "run_times": {"this_property": ["HSE06 single point with band energies (10 atoms, 64 k-points, bands at 5 k-points): 37 s on 16 vCPUs (AMD EPYC).", "HSE06+SOC single point with band energies, 3 runs (10 atoms, 64 k-points): from 4.9 min (bands at 2 k-points) to 7.4 min (bands at 5 k-points) on 32 vCPUs (Intel Xeon), summing to 18 min.", "Together these used 9.6 vCPU-hours."]}}